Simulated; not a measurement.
{"conductor": "Rh (fcc)", "grain_boundary": "asymmetric 52.2° boundary (3 -4 0)/(2 -11 10) (Σ75)", "guest": "C", "series": ["C at the asymmetric 52.2° boundary (3 -4 0)/(2 -11 10) (Σ75) of Rh (fcc)", "1.85 guests per nm² at the asymmetric 52.2° boundary (3 -4 0)/(2 -11 10) (Σ75) of Rh (fcc)"], "method_of_the_energies": "Plane-wave PAW DFT in our DFT code, at 0 K, without vibrations or spin–orbit coupling. The periodic cell has 238 atoms, and two boundaries about 15 Å apart, which an inversion makes alike. r²SCAN relaxed its atoms (to 0.015 eV/Å, on a coarser mesh, and without the program's test for saddles) and its third vector. The energies are single points on a mesh of 20 k-points in the whole zone, in a single layer along the normal, with a Gaussian smearing of 0.15 eV extrapolated to none, and with the search for lower electronic states on. Those in PBEsol and RPBE are on r²SCAN's structures, scaled evenly to each method's own bulk volume. The plane waves fade out smoothly around 540 eV in r²SCAN, 510 eV in PBEsol and 510 eV in RPBE. The segregation energy is the mean cost of moving a guest to the boundary from the perfect crystal, so a negative one favours the boundary. In the perfect crystal the guest has the lowest of 3 forms that r²SCAN relaxed, in holes that a learned potential proposed or in an atom's place. That cell is fixed, and has 144 sites and 72 k-points. Any of the host's atoms that are gained or lost count at the bulk's energy. The clean boundary has the same cutoffs and k-points.", "method_of_the_resistance": "Landauer transmission at zero bias between two semi-infinite perfect crystals, from plane-wave PAW DFT in our DFT code, in r²SCAN, PBEsol and LAK (the meta-GGA of Lebeda, Aschebrock and Kümmel), all on one structure. The junction's potential comes from a slab of 354 atoms, with about 15 Å or more of each crystal, k-points that span 38 Å or more, a Gaussian smearing of 0.1 eV and no search for lower electronic states. Each crystal's potential comes from a bulk run of its own. The plane waves fade out smoothly around 540 eV in r²SCAN, 510 eV in PBEsol and 570 eV in LAK. The conductance per area, G, is averaged over the electrons' energies at 300 K, with the atoms at rest, and is summed over 52 inequivalent k-points in r²SCAN, on a fixed mesh of 10×10. With G₁ and G₂ the perfect crystals' ballistic conductances, the specific resistance is 1/G − (1/G₁ + 1/G₂)/2, a formula that takes the arriving electrons' directions to be randomised. 1 fΩ m² is 10⁻¹⁵ Ω m². The junction is one boundary of the periodic cell, cut midway to the next on each side, and not relaxed again. The program's second, refined self-consistent run was left out.", "structure_found_by": "The clean boundary is the lowest that r²SCAN relaxed after a search on learned potentials. Each of its repeats was given 2 guests. 2 independent searches, and one more from their best, made 3,486 trials on the learned NEP89 and PET-MAD-XS, many with annealing, that varied the guests' places and the host's atoms. The learned PET-MAD ranked the best, and another learned potential annealed the lowest again. r²SCAN relaxed 11 candidates, and this is the lowest that ended soundly, as the relaxation's mesh ranked them. No larger repeat was tried, and the search kept the boundary to a layer about 10 Å thick. The host could rebuild, so the added resistance includes any change of the host's own form, and the segregation energy any gain that the clean boundary's search had missed.", "tests": "For three lone O and C atoms at such boundaries in Ru and Cu, finer meshes at the boundary changed the segregation energy by at most 0.025 eV (2.5%). A finer sum over k-points, with 15 Å of each crystal in place of 11, changed the added resistance by at most 3% of itself. Thicker grains weren't tested with a guest. Without one, grains about 1.7 times as thick changed the resistance by 7% in MoSi2, by 4% in Cu and by under 2% in seven other conductors. On 15 ordered grain boundaries in 11 conductors, 25 Å of each crystal in the slab changed the resistance by at most 0.5%. As a second code, SIESTA with TBtrans repeated 21 of our smaller general boundaries and faults in PBEsol, on the same structures and by the same formula. Of those, 9 had guests, and all were drawn at random. Our DFT code's whole resistance differed from SIESTA's by a median 0.9%, and by at most 19%.", "lab_check": "We found no usable measurement of what a known amount of an impurity adds to a boundary's resistance. On elemental metals' clean boundaries this method missed its lab check, as in earlier studies, since real polycrystals resisted up to several times as much. These energies haven't been compared with measurements.", "geometry": {"chosen": "At random, from the boundaries with unlike planes on the two sides that fit a small periodic cell, are turned by over 15° and lie over 10° from a symmetric one, leaving out those near Σ3 to Σ11. It stands for a general boundary, but isn't a draw from a real film's.", "lower grain": {"plane": "(3 -4 0)", "along_x": "[4 3 1]"}, "upper grain": {"plane": "(2 -11 10)", "along_x": "[5 0 -1]"}, "disorientation_deg": 52.2, "that_smallest_equivalent_rotation's_axis_from_the_boundary's_normal_deg": 90, "sigma": 75, "largest_strain_of_either_grain_in_the_plane_percent": 0.0, "r²SCAN_lattice_constants_A": [3.801, 3.801, 3.801]}, "guests_per_nm2": 1.85, "segregation_energy_eV": {"r²SCAN": -0.78, "PBEsol": -0.76, "RPBE": -0.62}, "resistance": {"r²SCAN": {"specific_resistance_fOhm_m2": 0.445, "conductance_per_fOhm_m2": 1.144, "perfect_crystal's_ballistic_conductance_per_fOhm_m2": {"lower grain": 2.34, "upper grain": 2.32}, "percent_of_channels_reflected": {"lower grain": 51.1, "upper grain": 50.6}, "percent_that_must_reflect_for_want_of_a_channel_at_the_same_wavevector_of_this_cell": {"lower grain": 3.0, "upper grain": 2.0}, "change_in_the_resistance_on_every_other_k_point_percent": 0.6}, "PBEsol": {"specific_resistance_fOhm_m2": 0.454, "conductance_per_fOhm_m2": 1.128, "perfect_crystal's_ballistic_conductance_per_fOhm_m2": {"lower grain": 2.33, "upper grain": 2.3}, "percent_of_channels_reflected": {"lower grain": 51.5, "upper grain": 51.0}, "percent_that_must_reflect_for_want_of_a_channel_at_the_same_wavevector_of_this_cell": {"lower grain": 3.0, "upper grain": 2.0}, "change_in_the_resistance_on_every_other_k_point_percent": 0.4}, "LAK": {"specific_resistance_fOhm_m2": 0.435, "conductance_per_fOhm_m2": 1.161, "perfect_crystal's_ballistic_conductance_per_fOhm_m2": {"lower grain": 2.35, "upper grain": 2.33}, "percent_of_channels_reflected": {"lower grain": 50.7, "upper grain": 50.2}, "percent_that_must_reflect_for_want_of_a_channel_at_the_same_wavevector_of_this_cell": {"lower grain": 3.0, "upper grain": 2.0}, "change_in_the_resistance_on_every_other_k_point_percent": 0.5}}, "its_range_across_methods_as_percent_of_their_mean": 4.4, "resistivity_that_one_such_boundary_across_a_line_every_10_nm_would_add_uOhm_cm": {"r²SCAN": 4.45, "PBEsol": 4.54, "LAK": 4.35}, "the_clean_boundary": {"r²SCAN_energy_J_m2": 1.53, "specific_resistance_fOhm_m2": {"r²SCAN": 0.414, "PBEsol": 0.423, "LAK": 0.403}}, "added_resistance": {"fOhm_m2": {"r²SCAN": 0.031, "PBEsol": 0.031, "LAK": 0.032}, "as_percent_of_the_clean": {"r²SCAN": 7.4, "PBEsol": 7.2, "LAK": 7.9}, "agreement": "Every method has the resistance rise.", "fOhm_m2_on_every_other_k_point": {"r²SCAN": 0.032, "PBEsol": 0.03, "LAK": 0.034}}, "the_boundary": {"about": "In r²SCAN, against the perfect crystal with as many atoms. An atom is disturbed if its dozen or so nearest neighbours lie, as a root mean square, over 0.27 Å from their places on either side. Those counts, the distances and the holes are of the host's atoms alone. A guest's neighbours reach to 1.25 times its shortest bond to another element, allowing for the atoms' sizes.", "guests": [{"height_over_the_boundary's_plane_A": -1.4, "neighbours_A": [["Rh", 1.96], ["Rh", 1.97], ["Rh", 2.03], ["Rh", 2.09], ["Rh", 2.11]], "Voronoi_volume_A3": 9.9, "Bader_charge_e": -0.5}, {"height_over_the_boundary's_plane_A": 0.5, "neighbours_A": [["Rh", 1.92], ["Rh", 1.94], ["Rh", 1.98], ["Rh", 2.03], ["Rh", 2.04]], "Voronoi_volume_A3": 9.8, "Bader_charge_e": -0.52}], "the_guest_in_the_bulk": {"sort": "an added atom", "neighbours_A": [["Rh", 2.0], ["Rh", 2.0], ["Rh", 2.0], ["Rh", 2.0], ["Rh", 2.0], ["Rh", 2.0]], "Voronoi_volume_A3": 8.0, "Bader_charge_e": -0.59}, "with_the_guests": {"repeat's_area_A2": 108.3, "excess_volume_A3_per_A2": 0.39, "disturbed_atoms_per_nm2": 36.0, "thickness_of_their_layer_A": 7.7, "change_in_pairs_within_3.24_A_per_nm2": {"Rh–Rh": -22.2}, "shortest_distances_A": {"Rh–Rh": {"here": 2.46, "in_the_bulk": 2.69}}, "roomiest_hole's_distance_to_its_atoms_A": {"here": 2.11, "in_the_bulk": 1.9}}, "clean": {"repeat's_area_A2": 108.3, "excess_volume_A3_per_A2": 0.29, "disturbed_atoms_per_nm2": 36.0, "thickness_of_their_layer_A": 7.5, "change_in_pairs_within_3.24_A_per_nm2": {"Rh–Rh": -22.2}, "shortest_distances_A": {"Rh–Rh": {"here": 2.46, "in_the_bulk": 2.69}}, "roomiest_hole's_distance_to_its_atoms_A": {"here": 2.19, "in_the_bulk": 1.9}}}, "structure": {"repeat_in_the_plane_A": [[9.6897, 0.0, 0.0], [2.2361, 11.1804, 0.0]], "lower_crystal": {"fills_the_heights_below_A": 0.0, "vectors_A": [[0.7454, 3.7268, 0.0], [-8.9443, 3.7268, 0.0], [-2.6088, 0.5218, 0.3801]], "atoms_A": [["Rh", 6.895, 3.466, -0.19]]}, "atoms_between_A": [["Rh", 5.024, 7.708, 0.183], ["Rh", 3.546, 0.262, 0.194], ["Rh", 4.29, 3.99, 0.195], ["Rh", 2.424, 8.235, 0.563], ["Rh", 0.934, 0.783, 0.575], ["Rh", 1.679, 4.509, 0.577], ["Rh", 9.498, 8.753, 0.923], ["Rh", 8.01, 1.303, 0.938], ["Rh", 8.762, 5.04, 0.958], ["Rh", 5.412, 1.828, 1.329], ["Rh", 6.883, 9.271, 1.33], ["Rh", 6.151, 5.564, 1.336], ["Rh", 3.538, 6.07, 1.699], ["Rh", 2.802, 2.352, 1.711], ["Rh", 4.287, 9.804, 1.715], ["Rh", 11.365, 10.318, 2.075], ["Rh", 10.623, 6.6, 2.088], ["Rh", 9.873, 2.871, 2.09], ["Rh", 8.749, 10.826, 2.445], ["Rh", 7.269, 3.404, 2.472], ["Rh", 8.006, 7.132, 2.476], ["Rh", 3.911, 0.193, 2.843], ["Rh", 4.662, 3.924, 2.853], ["Rh", 5.385, 7.631, 2.856], ["Rh", 2.795, 8.16, 3.218], ["Rh", 1.306, 0.714, 3.24], ["Rh", 2.047, 4.424, 3.241], ["Rh", 8.371, 1.221, 3.57], ["Rh", 9.868, 8.67, 3.59], ["Rh", 9.128, 4.971, 3.61], ["Rh", 7.234, 9.196, 3.985], ["Rh", 5.791, 1.758, 3.998], ["Rh", 6.519, 5.499, 4.014], ["Rh", 3.193, 2.278, 4.331], ["Rh", 4.646, 9.769, 4.356], ["Rh", 3.893, 5.971, 4.383], ["Rh", 10.222, 2.792, 4.728], ["Rh", 2.063, 10.235, 4.742], ["Rh", 1.315, 6.49, 4.745], ["Rh", 9.105, 10.745, 5.059], ["Rh", 8.373, 7.057, 5.134], ["Rh", 7.645, 3.333, 5.168], ["Rh", 5.08, 3.833, 5.476], ["Rh", 4.33, 0.15, 5.492], ["Rh", 5.753, 7.559, 5.553], ["Rh", 3.17, 8.101, 5.824], ["Rh", 2.399, 4.211, 6.038], ["Rh", 1.808, 0.799, 6.061], ["Rh", 8.719, 1.072, 6.131], ["Rh", 10.287, 8.578, 6.226], ["Rh", 9.445, 4.926, 6.282], ["Rh", 7.625, 9.143, 6.658], ["Rh", 6.897, 5.469, 6.676], ["Rh", 6.245, 1.76, 6.753], ["Rh", 5.104, 9.701, 6.912], ["C", 2.44, 2.367, 7.054], ["Rh", 4.292, 5.77, 7.086], ["Rh", 1.683, 6.442, 7.384], ["Rh", 10.167, 2.74, 7.412], ["Rh", 2.513, 10.396, 7.59], ["Rh", 9.539, 10.534, 7.611], ["Rh", 8.816, 6.96, 7.739], ["Rh", 4.118, 3.085, 7.783], ["Rh", 4.494, 0.316, 8.087], ["Rh", 3.666, 8.028, 8.326], ["Rh", 7.891, 3.872, 8.355], ["Rh", 6.355, 7.667, 8.551], ["Rh", 8.295, 1.359, 8.637], ["Rh", 10.81, 8.548, 8.808], ["C", 4.764, 6.536, 8.909], ["Rh", 1.898, 4.431, 8.921], ["Rh", 2.244, 1.628, 9.001], ["Rh", 4.733, 10.227, 9.331], ["Rh", 5.674, 4.903, 9.334], ["Rh", 5.936, 2.23, 9.473], ["Rh", 8.482, 10.807, 9.829], ["Rh", 9.291, 5.524, 9.891], ["Rh", 8.648, 8.212, 9.927], ["Rh", 9.739, 2.906, 10.081], ["Rh", 0.327, 0.203, 10.206], ["Rh", 3.37, 6.147, 10.349], ["Rh", 3.733, 3.401, 10.511], ["Rh", 2.939, 8.82, 10.585], ["Rh", 4.066, 0.737, 10.722], ["Rh", 6.579, 9.25, 10.877], ["Rh", 7.005, 6.607, 10.999], ["Rh", 7.436, 3.947, 11.018], ["Rh", 7.817, 1.287, 11.228], ["Rh", 10.359, 9.798, 11.341], ["Rh", 10.756, 7.186, 11.384], ["Rh", 1.493, 4.555, 11.535], ["Rh", 1.856, 1.854, 11.715], ["Rh", 4.438, 10.397, 11.953], ["Rh", 4.787, 7.722, 12.046], ["Rh", 5.179, 5.051, 12.056], ["Rh", 5.563, 2.396, 12.183], ["Rh", 8.168, 10.905, 12.407], ["Rh", 8.503, 8.246, 12.534], ["Rh", 8.912, 5.598, 12.559], ["Rh", 9.288, 2.938, 12.711], ["Rh", 9.634, 0.276, 12.882], ["Rh", 2.928, 6.155, 13.086], ["Rh", 2.568, 8.81, 13.101], ["Rh", 3.308, 3.486, 13.195], ["Rh", 3.698, 0.841, 13.4], ["Rh", 6.299, 9.359, 13.553], ["Rh", 6.666, 6.691, 13.641], ["Rh", 7.034, 4.034, 13.708], ["Rh", 7.411, 1.372, 13.879], ["Rh", 10.012, 9.891, 14.041], ["Rh", 10.388, 7.24, 14.126], ["Rh", 1.071, 4.579, 14.213], ["Rh", 1.447, 1.917, 14.376], ["Rh", 4.059, 10.453, 14.575], ["Rh", 4.438, 7.786, 14.687], ["Rh", 4.806, 5.124, 14.703], ["Rh", 5.188, 2.478, 14.874], ["Rh", 7.793, 11.001, 15.063], ["Rh", 8.152, 8.343, 15.183]], "upper_crystal": {"fills_the_heights_above_A": 15.21, "vectors_A": [[9.6897, 0.0, 0.0], [2.2361, 11.1804, 0.0], [0.3727, -2.6585, 0.1267]], "atoms_A": [["Rh", 8.534, 5.676, 15.273]]}}, "run_times": ["search for the boundary's low forms, on the learned potentials NEP89, PET-MAD-XS and PET-MAD, 3 runs: 3,943 to 3,948 s each on 32 vCPUs (AMD EPYC).", "anneals by molecular dynamics, and relaxations with a learned potential, and not DFT (238 atoms): 627 s on one shared H100.", "r²SCAN relaxation of a form of the boundary, in our DFT code, 11 runs (238 atoms): 17 to 30 s each on one H200.", "r²SCAN single points of the grains' perfect crystals, in our DFT code, 2 runs (1 atoms): 9 to 11 s each on one H200.", "r²SCAN relaxation of the clean boundary, in our DFT code (234 atoms): 13 s on one H200.", "relaxations of the guest in the perfect crystal's holes, on the learned potential PET-MAD (145 atoms): 53 s on 32 vCPUs (Intel Xeon).", "r²SCAN relaxation of the guest in the perfect crystal, in our DFT code, 3 runs (144 to 145 atoms): 11 to 31 s each on one H200.", "r²SCAN single point of the perfect supercell, in our DFT code, 2 runs (144 atoms): 12 to 71 s each on one H200.", "r²SCAN single point of the guest in the perfect crystal, in our DFT code (145 atoms): 90 s on one H200.", "PBEsol relaxation of the bulk, in our DFT code (1 atoms): 6 s on 16 vCPUs (AMD EPYC).", "PBEsol single point of the guest in the perfect crystal, in our DFT code (145 atoms): 71 s on one H200.", "PBEsol single point of the perfect supercell, in our DFT code (144 atoms): 40 s on one H200.", "RPBE relaxation of the bulk, in our DFT code (1 atoms): 6 s on 16 vCPUs (AMD EPYC).", "RPBE single point of the guest in the perfect crystal, in our DFT code (145 atoms): 49 s on one H200.", "RPBE single point of the perfect supercell, in our DFT code (144 atoms): 49 s on one H200.", "r²SCAN single point of the bicrystal with its guests, in our DFT code (238 atoms): 96 s on one H200.", "PBEsol single point of the bicrystal with its guests, in our DFT code (238 atoms): 51 s on one H200.", "PBEsol single points of the grains' perfect crystals, in our DFT code (1 atoms): 9 s on one H200.", "RPBE single point of the bicrystal with its guests, in our DFT code (238 atoms): 48 s on one H200.", "RPBE single points of the grains' perfect crystals, in our DFT code (1 atoms): 26 s on one H200.", "r²SCAN single point of the bicrystal, in our DFT code (234 atoms): 86 s on one H200.", "PBEsol single point of the bicrystal, in our DFT code (234 atoms): 45 s on one H200.", "RPBE single point of the bicrystal, in our DFT code (234 atoms): 47 s on one H200.", "r²SCAN transmission in our DFT code, 2 runs (352 to 354 atoms): 348 to 350 s each on one H200.", "PBEsol transmission in our DFT code, 2 runs (352 to 354 atoms): 297 to 301 s each on one H200.", "LAK transmission in our DFT code, 2 runs (352 to 354 atoms): 369 to 393 s each on one H200.", "r²SCAN relaxation of the boundary with its guests taken out again, in our DFT code (234 atoms): 16 s on one H200."]}